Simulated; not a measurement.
{"series": "Selective deposition: a layer of each inhibitor on bare C54-TiSi₂(001)", "what_changes": "the inhibitor", "about": "These values are gathered from the members' own records, and the series may have further members that aren't given here. A pair of members is compared in the methods that have both. The methods disagree on it if two put it in opposite orders, each by more than any stated margin, and it's otherwise too close to tell if one is within that margin. Signs are counted likewise. A percentage is null where the mean size is within the margin. Agreement between methods doesn't show that they're right.", "quantities": [{"quantity": "the energy of adding the first molecule, in eV", "methods_and_checks": ["Plane-wave PAW DFT on slabs in the DFT code, with no zero-point terms. Learned potentials proposed the packings, r²SCAN+rVV10 relaxed them, and any other method is a single point on those. Each energy is that of its own equation, and the full layer is by our own criterion. A lower packing may exist. This method's transition states missed our check against measurements: r²SCAN+rVV10 put 18 of 19, mostly of small molecules on silicon and metals, lower against the gas than experiments do, and was off by 0.38 eV on average (76% of their mean size, or 3.7 decades in a rate at 250 °C), and rev-vdW-DF2 by 0.30 eV (59%). A second check judged r²SCAN+rVV10's mean errors by pass marks that we fixed beforehand. Its measurements are mostly of small molecules, and its desorptions mostly of weakly bound ones, near 200 K. The 55 free-energy barriers to desorption from metals were 22% off, mostly too high, which passes, but is no better than guessing one value for all (rev-vdW-DF2 was 30% off, mostly too low, and misses). Without Au and Ag r²SCAN+rVV10's error is 32%, which would miss. The 31 on bare oxides and graphite were 18% off, which passes (rev-vdW-DF2 was 29% off, and misses). The 20 prefactors of desorption were 1.5 decades off, mostly too high, which only just passes, but is no better than guessing one value for all. The 16 free-energy barriers to a first reaction on metals were 26% off, mostly too low, which misses (rev-vdW-DF2 was 26% off, mostly too low, and misses). The 14 free-energy barriers to a layer's decomposition on metals were 51% off, mostly too high, which misses, and is no better than guessing one value for all (rev-vdW-DF2 was 50% off, and misses). The worst was four times too high, in a perfect layer that left its fragments no free site, and 3 more layers gave no value. The 10 chances that a precursor reacts at a collision were 4.2 decades off, too high in 8, which misses, and is no better than guessing one value for all (rev-vdW-DF2 was 4.0 decades off, too high in 8, and misses). About half of those references are our estimates from the dose that saturates a face, whereas the calculation is for its best site. The 12 chances that H₂ or CH₄ reacts at a collision with a metal were 1.6 decades off, too high in 12, which passes (rev-vdW-DF2 was 1.0 decades off, too high in 10, and passes). The 43 full layers' densities were 27% off, which misses. On metals the outcome was right for 42 of 43 molecules that react on heating, and 18 of 27 that leave whole, which misses. Another 5 of its slowest cases hadn't ended. No rate was checked for a precursor of Mo, Ru or Hf, on a native oxide, or for any precursor on a layer. The agreement is also counted without RPBE, for lack of a dispersion term. These are calculated steps on ideal slabs, and no forecast of whether or where a film grows, even where the methods agree. A rule that we built on such steps called 22 of 50 published cases of selective deposition rightly (44%), where always saying “no selectivity” gets 25."], "members": [{"member": "AcOH [acetic acid]", "note": "AcOH → C₂H₃O₂* + H*, up to 3.2 per nm².", "r²SCAN+rVV10": -2.67, "rev-vdW-DF2": -2.43, "optB88-vdW": -2.54, "RPBE": -1.09}, {"member": "BuPO₃H₂ [butylphosphonic acid]", "note": "BuPO₃H₂ → PC₄H₁₀O₃* + H*, up to 3.8 per nm². Its own record lists a doubt.", "r²SCAN+rVV10": -3.53, "rev-vdW-DF2": -3.34, "optB88-vdW": -3.5, "RPBE": -1.73}, {"member": "BuSH [butanethiol]", "note": "BuSH → C₄H₉S* + H*, up to 5.1 per nm².", "r²SCAN+rVV10": -2.12, "rev-vdW-DF2": -2.06, "optB88-vdW": -2.1, "RPBE": -0.91}, {"member": "EtOH [ethanol]", "note": "EtOH → C₂H₅O* + H*, up to 5.1 per nm².", "r²SCAN+rVV10": -2.1, "rev-vdW-DF2": -2.06, "optB88-vdW": -2.13, "RPBE": -1.34}, {"member": "Hacac [acetylacetone (enol)]", "note": "Hacac → C₅H₇O₂* + H*, up to 2.6 per nm².", "r²SCAN+rVV10": -3.0, "rev-vdW-DF2": -2.9, "optB88-vdW": -3.05, "RPBE": -1.71}, {"member": "Si(nPr)(OMe)₃ [trimethoxy(propyl)silane]", "note": "Si(nPr)(OMe)₃ → SiC₅H₁₃O₂* + CH₃O*, up to 1.3 per nm². Its own record lists a doubt.", "r²SCAN+rVV10": -2.63, "rev-vdW-DF2": -2.63, "optB88-vdW": -2.73, "RPBE": -0.74}, {"member": "SiMe₂(NMe₂)₂ [bis(dimethylamino)dimethylsilane]", "note": "SiMe₂(NMe₂)₂ → SiC₄H₁₂N* + C₂H₆N*, up to 1.3 per nm².", "r²SCAN+rVV10": -2.14, "rev-vdW-DF2": -2.14, "optB88-vdW": -2.21, "RPBE": -0.32}, {"member": "SiMe₃(NMe₂) [(dimethylamino)trimethylsilane]", "note": "SiMe₃(NMe₂) → SiC₅H₁₄N* + H*, up to 1.3 per nm².", "r²SCAN+rVV10": -1.35, "rev-vdW-DF2": -1.27, "optB88-vdW": -1.32, "RPBE": 0.39}, {"member": "aniline", "note": "aniline → C₆H₆N* + H*, up to 4.5 per nm².", "r²SCAN+rVV10": -1.68, "rev-vdW-DF2": -1.62, "optB88-vdW": -1.7, "RPBE": -0.23}, {"member": "butanal", "note": "butanal → C₄H₇O* + H*, up to 3.8 per nm².", "r²SCAN+rVV10": -2.01, "rev-vdW-DF2": -1.87, "optB88-vdW": -1.85, "RPBE": -0.49}, {"member": "hexyne [3-hexyne]", "note": "hexyne → C₆H₉* + H*, up to 2.6 per nm².", "r²SCAN+rVV10": -2.65, "rev-vdW-DF2": -2.52, "optB88-vdW": -2.46, "RPBE": -0.84}, {"member": "pyridine", "note": "pyridine → C₅H₄N* + H*, up to 3.8 per nm².", "r²SCAN+rVV10": -1.58, "rev-vdW-DF2": -1.39, "optB88-vdW": -1.5, "RPBE": 0.0}], "agreement": {"margin": 0.03, "all methods but RPBE": {"on_each_member's_sign": {"agree": 12, "disagree": 0}, "on_each_pair's_order": {"agree": 61, "disagree": 2, "too_close_to_tell": 3}}, "all methods": {"on_each_member's_sign": {"agree": 10, "disagree": 1, "too_close_to_tell": 1}, "on_each_pair's_order": {"agree": 53, "disagree": 11, "too_close_to_tell": 2}}, "rev-vdW-DF2 against r²SCAN+rVV10": {"on_each_member's_sign": {"agree": 12, "disagree": 0}, "on_each_pair's_order": {"agree": 61, "disagree": 1, "too_close_to_tell": 4}, "mean_difference": 0.102, "mean_absolute_difference_as_percent_of_the_mean_size": 4.5, "mean_absolute_difference_in_changes_between_members_as_percent_of_their_mean_size": 12.4}, "optB88-vdW against r²SCAN+rVV10": {"on_each_member's_sign": {"agree": 12, "disagree": 0}, "on_each_pair's_order": {"agree": 61, "disagree": 1, "too_close_to_tell": 4}, "mean_difference": 0.0308, "mean_absolute_difference_as_percent_of_the_mean_size": 3.3, "mean_absolute_difference_in_changes_between_members_as_percent_of_their_mean_size": 14.9}, "RPBE against r²SCAN+rVV10": {"on_each_member's_sign": {"agree": 10, "disagree": 1, "too_close_to_tell": 1}, "on_each_pair's_order": {"agree": 54, "disagree": 7, "too_close_to_tell": 5}, "mean_difference": 1.54, "mean_absolute_difference_as_percent_of_the_mean_size": 67.2, "mean_absolute_difference_in_changes_between_members_as_percent_of_their_mean_size": 49.4}}}, {"quantity": "the mean energy of adding a molecule, up to the full layer, in eV", "methods_and_checks": ["Plane-wave PAW DFT on slabs in the DFT code, with no zero-point terms. Learned potentials proposed the packings, r²SCAN+rVV10 relaxed them, and any other method is a single point on those. Each energy is that of its own equation, and the full layer is by our own criterion. A lower packing may exist. This method's transition states missed our check against measurements: r²SCAN+rVV10 put 18 of 19, mostly of small molecules on silicon and metals, lower against the gas than experiments do, and was off by 0.38 eV on average (76% of their mean size, or 3.7 decades in a rate at 250 °C), and rev-vdW-DF2 by 0.30 eV (59%). A second check judged r²SCAN+rVV10's mean errors by pass marks that we fixed beforehand. Its measurements are mostly of small molecules, and its desorptions mostly of weakly bound ones, near 200 K. The 55 free-energy barriers to desorption from metals were 22% off, mostly too high, which passes, but is no better than guessing one value for all (rev-vdW-DF2 was 30% off, mostly too low, and misses). Without Au and Ag r²SCAN+rVV10's error is 32%, which would miss. The 31 on bare oxides and graphite were 18% off, which passes (rev-vdW-DF2 was 29% off, and misses). The 20 prefactors of desorption were 1.5 decades off, mostly too high, which only just passes, but is no better than guessing one value for all. The 16 free-energy barriers to a first reaction on metals were 26% off, mostly too low, which misses (rev-vdW-DF2 was 26% off, mostly too low, and misses). The 14 free-energy barriers to a layer's decomposition on metals were 51% off, mostly too high, which misses, and is no better than guessing one value for all (rev-vdW-DF2 was 50% off, and misses). The worst was four times too high, in a perfect layer that left its fragments no free site, and 3 more layers gave no value. The 10 chances that a precursor reacts at a collision were 4.2 decades off, too high in 8, which misses, and is no better than guessing one value for all (rev-vdW-DF2 was 4.0 decades off, too high in 8, and misses). About half of those references are our estimates from the dose that saturates a face, whereas the calculation is for its best site. The 12 chances that H₂ or CH₄ reacts at a collision with a metal were 1.6 decades off, too high in 12, which passes (rev-vdW-DF2 was 1.0 decades off, too high in 10, and passes). The 43 full layers' densities were 27% off, which misses. On metals the outcome was right for 42 of 43 molecules that react on heating, and 18 of 27 that leave whole, which misses. Another 5 of its slowest cases hadn't ended. No rate was checked for a precursor of Mo, Ru or Hf, on a native oxide, or for any precursor on a layer. The agreement is also counted without RPBE, for lack of a dispersion term. These are calculated steps on ideal slabs, and no forecast of whether or where a film grows, even where the methods agree. A rule that we built on such steps called 22 of 50 published cases of selective deposition rightly (44%), where always saying “no selectivity” gets 25."], "members": [{"member": "AcOH [acetic acid]", "note": "AcOH → C₂H₃O₂* + H*, up to 3.2 per nm².", "r²SCAN+rVV10": -2.4, "rev-vdW-DF2": -2.21, "optB88-vdW": -2.31, "RPBE": -0.88}, {"member": "BuPO₃H₂ [butylphosphonic acid]", "note": "BuPO₃H₂ → PC₄H₁₀O₃* + H*, up to 3.8 per nm². Its own record lists a doubt.", "r²SCAN+rVV10": -3.15, "rev-vdW-DF2": -2.91, "optB88-vdW": -3.19, "RPBE": -1.25}, {"member": "BuSH [butanethiol]", "note": "BuSH → C₄H₉S* + H*, up to 5.1 per nm².", "r²SCAN+rVV10": -1.88, "rev-vdW-DF2": -1.82, "optB88-vdW": -1.96, "RPBE": -0.41}, {"member": "EtOH [ethanol]", "note": "EtOH → C₂H₅O* + H*, up to 5.1 per nm².", "r²SCAN+rVV10": -1.83, "rev-vdW-DF2": -1.74, "optB88-vdW": -1.89, "RPBE": -0.81}, {"member": "Hacac [acetylacetone (enol)]", "note": "Hacac → C₅H₇O₂* + H*, up to 2.6 per nm².", "r²SCAN+rVV10": -2.88, "rev-vdW-DF2": -2.73, "optB88-vdW": -2.97, "RPBE": -1.23}, {"member": "Si(nPr)(OMe)₃ [trimethoxy(propyl)silane]", "note": "Si(nPr)(OMe)₃ → SiC₅H₁₃O₂* + CH₃O*, up to 1.3 per nm². Its own record lists a doubt.", "r²SCAN+rVV10": -2.67, "rev-vdW-DF2": -2.64, "optB88-vdW": -2.8, "RPBE": -0.63}, {"member": "SiMe₂(NMe₂)₂ [bis(dimethylamino)dimethylsilane]", "note": "SiMe₂(NMe₂)₂ → SiC₄H₁₂N* + C₂H₆N*, up to 1.3 per nm².", "r²SCAN+rVV10": -2.09, "rev-vdW-DF2": -2.08, "optB88-vdW": -2.2, "RPBE": -0.1}, {"member": "SiMe₃(NMe₂) [(dimethylamino)trimethylsilane]", "note": "SiMe₃(NMe₂) → SiC₅H₁₄N* + H*, up to 1.3 per nm².", "r²SCAN+rVV10": -1.38, "rev-vdW-DF2": -1.29, "optB88-vdW": -1.35, "RPBE": 0.41}, {"member": "aniline", "note": "aniline → C₆H₆N* + H*, up to 4.5 per nm².", "r²SCAN+rVV10": -1.41, "rev-vdW-DF2": -1.33, "optB88-vdW": -1.52, "RPBE": 0.02}, {"member": "butanal", "note": "butanal → C₄H₇O* + H*, up to 3.8 per nm².", "r²SCAN+rVV10": -1.68, "rev-vdW-DF2": -1.53, "optB88-vdW": -1.59, "RPBE": -0.01}, {"member": "hexyne [3-hexyne]", "note": "hexyne → C₆H₉* + H*, up to 2.6 per nm².", "r²SCAN+rVV10": -2.38, "rev-vdW-DF2": -2.25, "optB88-vdW": -2.23, "RPBE": -0.35}, {"member": "pyridine", "note": "pyridine → C₅H₄N* + H*, up to 3.8 per nm².", "r²SCAN+rVV10": -1.42, "rev-vdW-DF2": -1.33, "optB88-vdW": -1.42, "RPBE": 0.02}], "agreement": {"margin": 0.03, "all methods but RPBE": {"on_each_member's_sign": {"agree": 12, "disagree": 0}, "on_each_pair's_order": {"agree": 62, "disagree": 1, "too_close_to_tell": 3}}, "all methods": {"on_each_member's_sign": {"agree": 8, "disagree": 1, "too_close_to_tell": 3}, "on_each_pair's_order": {"agree": 52, "disagree": 8, "too_close_to_tell": 6}}, "rev-vdW-DF2 against r²SCAN+rVV10": {"on_each_member's_sign": {"agree": 12, "disagree": 0}, "on_each_pair's_order": {"agree": 63, "disagree": 0, "too_close_to_tell": 3}, "mean_difference": 0.109, "mean_absolute_difference_as_percent_of_the_mean_size": 5.2, "mean_absolute_difference_in_changes_between_members_as_percent_of_their_mean_size": 10.8}, "optB88-vdW against r²SCAN+rVV10": {"on_each_member's_sign": {"agree": 12, "disagree": 0}, "on_each_pair's_order": {"agree": 62, "disagree": 0, "too_close_to_tell": 4}, "mean_difference": -0.0217, "mean_absolute_difference_as_percent_of_the_mean_size": 3.9, "mean_absolute_difference_in_changes_between_members_as_percent_of_their_mean_size": 15.2}, "RPBE against r²SCAN+rVV10": {"on_each_member's_sign": {"agree": 8, "disagree": 1, "too_close_to_tell": 3}, "on_each_pair's_order": {"agree": 53, "disagree": 7, "too_close_to_tell": 6}, "mean_difference": 1.66, "mean_absolute_difference_as_percent_of_the_mean_size": 79.3, "mean_absolute_difference_in_changes_between_members_as_percent_of_their_mean_size": 50.0}}}]}